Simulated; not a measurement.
{"subject": "A step of wet etching: the Si–O bond of Si(OH)₂F–OSi(OH)₃, attacked in water by water, helped by HF, with 3 further water molecules", "context": "The cluster is a free molecule that stands for one site of SiO₂, with no lattice to hold it. The etchant is met in dilute HF. Clusters and etchants are crossed systematically, so this needn't be a workable etch, and one step's rate isn't a film's etch rate.", "cluster_smiles": "O[Si](O)(O)[O:2][Si:1](O)(O)F", "etchant_smiles": "[OH2:3].F", "numbered_atoms": "1 is the centre, 2 leaves it, and 3 or an atom like it attacks. Protons on N, O, S and halogens are free to move, so the names are of the starting forms.", "total_charge": 0, "method": {"search": "A learned potential (OrbMol-v2), with a correction for the solvent that we fitted to DFT, searched at random for the complexes, intermediates and saddles, with protons passing directly or by way of the other molecules. It kept only paths on which the named etchant breaks the named bond, though a water may bind the centre too, and which leave the cluster's other bonds whole. So an attack by another of the molecules, on another bond or on a capping group may be faster. Most of that search ran on a quicker network that we taught to copy the potential, which then refined the lowest. All structures are closed shells, so no path by way of radicals, or of the solid's own electrons and holes, was searched.", "structures_and_vibrations": "B3LYP-D4 in PySCF, in a C-PCM continuum of water with SMD's radii (but at least 2 Å for metals), then converged the lowest candidates, followed each saddle downhill to both its ends by relaxations in short steps, and gave the vibrations, by differences of its forces. Its basis is def2-SVP on H to F, and def2-TZVP on heavier atoms without the main groups' f functions, with diffuse functions on N, chalcogens and halogens. Every structure, vibration and energy here is from DFT or beyond. ", "energies": "Final energies are single points by PySCF, in the def2-TZVPD basis with density fitting, in SMD's continuum of water at 25 °C, with SMD18's radii for Br and I and at least 2 Å for each metal. Elements past Kr have def2's scalar-relativistic core potentials, and there is no other relativity, no spin–orbit coupling and no counterpoise correction. The second continuum is C-PCM, with 1.2 times the van der Waals radii (1.32 Å for H, and at least 2.4 Å for metals) and no surface tensions. The values in a vacuum are on the same structures. There most ions with two or more negative charges don't bind their last electrons, which only the basis holds in. CCSD(T) is a composite estimate of its basis limit in a vacuum, with ωB97M-V's solvation energy added: Hartree–Fock in quadruple zeta, MP2's correlation extrapolated from triple and quadruple zeta (both by PySCF), and Psi4's DLPNO-CCSD(T) less its local MP2 in triple zeta, with its normal cut-offs, but for a tight one on pairs and looser ones on triples. The bases are jun-cc-pV(n+d)Z for H, B to F and Al to Cl, cc-pwCVnZ for the d block, and aug-cc-pwCVnZ less its highest diffuse shell for the heavier p block, with core potentials from Cu on. The d block's outer cores and the heavier p block's d shells are correlated, and other cores are frozen. On 14 small reactions of ours, the local approximation was 0.014 eV (0.6% of their mean size) from canonical CCSD(T) on average, and at most 0.04 eV (3%), and bound every complex a little too weakly.", "charges_and_bond_orders": "Charges, Wiberg's bond orders (both in intrinsic atomic orbitals) and frontier levels are ωB97M-V's in SMD. Atoms are numbered by their lines in that point's own structure, and angles are in degrees.", "free_energies": "A free energy adds to each method's energy the zero-point and thermal terms of a rigid rotor and harmonic oscillator, with Grimme's free-rotor entropy for soft modes, at 1 mol/L. Each state is the lowest arrangement that was found for it, with no symmetry number or entropy of conformers, so values are for one bond. Changes of conformer and of hydrogen bonds, the moves of protons away from an intermediate's centre or within the reactants' and products' complexes, and a metal's uptake of water are all taken to be fast.", "barriers_and_rates": "The barrier is the largest rise in free energy along the path, from the separate reactants, their complex, or any intermediate that is reached before that rise's top. B3LYP-D4, with estimated thermal terms, judges which minima off the path are so reached. But where such a minimum seemed deep enough to raise the barrier, and its way in lay within about 30 kJ/mol of that top, ωB97M-V at 25 °C settles it for all methods. Every method's barrier is along the path that is lowest by ωB97M-V, which needn't be its own lowest. Rates are Eyring's, with no tunnelling or recrossing. The continuum is that of pure water at 25 °C at every temperature, which is a rough stand-in for a hot or concentrated bath, and its own entropy is counted in the energy. Bringing molecules together costs a gas's entropy here, so a barrier from the separate reactants probably grows too fast with temperature, by roughly 15 kJ/mol in 100 K, and these rates give no reliable activation energy."}, "known_errors": "These calculations missed their check against measurements, in every method. On 31 measured rates of molecules in water, ωB97M-V's barriers are 13 kJ/mol (17%) off on average, which is over a hundredfold in rate. It orders 49 of 53 clearly different pairs of molecules' rates rightly, but its differences are about as far off as the measured ones are large. Against 19 etch rates of Si, Ge and their compounds, each taken as one site's barrier, it's 27 kJ/mol (30%) off, and orders only 16 of 21 clear pairs rightly, so it doesn't predict selectivities. Its 22 activation energies are 30 kJ/mol (51%) too low on average. No molecule tested an oxidation, fluoride's attack on Si, or any bond of Si or Ge but Si–O, and nothing tested HfO₂, ZrO₂, a low-k film or any III–V compound but AlN. For Si–O bonds, ωB97M-V's barriers are 13 kJ/mol (19%) too high on average for four methylsiloxanes with H₃O⁺ and OH⁻, but 30 (30%) too low against six etch rates of silica. Water's own path also runs in such a bath, so a barrier above water's doesn't mean that this etchant slows the step. In our own tests, three new searches in place of the one, with an earlier and less thorough way of following them up, moved 102 barriers by 4 kJ/mol (6%) on average, 13 of them by over 10, and by at most 26. Converging and vibrating the structures again in a triple-zeta basis on every atom moved 21 smaller cases' barriers by 1.2 kJ/mol (1.4%) on average, and by at most 4. The forces leave out the grid's response. Adding it, on a finer grid, moved 34 structures' free energies by 0.3 kJ/mol on average (0.4% of a typical barrier), and by at most 3.", "separate_reactants": {"about": "The zero of every level is the cluster alone at 1 mol/L, and the etchant together with its waters at 1 mol/L, each in the continuum.", "cluster": {"centre": "Si6", "centre's_charge": 2.04, "centre's_neighbours": [{"atoms": "Si6–O5", "group": "O(Si), which leaves", "length_ang": 1.609, "bond_order": 0.73, "charge": -1.03, "hydrogen_bonds_accepted": 0}, {"atoms": "Si6–O7", "group": "OH", "length_ang": 1.621, "bond_order": 0.78, "charge": -0.91, "hydrogen_bonds_accepted": 0, "angle_from_the_leaving_atom": 114}, {"atoms": "Si6–O8", "group": "OH", "length_ang": 1.618, "bond_order": 0.78, "charge": -0.91, "hydrogen_bonds_accepted": 0, "angle_from_the_leaving_atom": 109}, {"atoms": "Si6–F9", "group": "F", "length_ang": 1.608, "bond_order": 0.63, "charge": -0.58, "hydrogen_bonds_accepted": 0, "angle_from_the_leaving_atom": 106}], "highest_filled_eV": -11.588, "lowest_empty_eV": 0.46, "imaginary_modes_counted_as_real_per_cm": ["20i"]}, "etchant_with_its_waters": {"molecules": "HF + 4 H₂O", "highest_filled_eV": -11.544, "imaginary_modes_counted_as_real_per_cm": ["13i"]}}, "mechanism": "associative: the centre takes a new group, and the bond breaks afterwards", "lowest_path_found": [{"point": "the reactants' complex", "molecules": "Si₂H₅O₆F + H₃O⁺ + F⁻ + 3 H₂O", "free_energy_at_25_C_kJ_per_mol": {"ωB97M-V": 15.1, "PBE0-D3(BJ)": 4.5, "r²SCAN-D4": -0.4, "LC-ωPBE-D3(BJ)": 14.2, "ωB97M-V in C-PCM": 20.9}, "energy_without_thermal_terms_by_ωB97M-V_kJ_per_mol": -66.5, "centre": "Si6", "centre's_charge": 2.01, "centre's_neighbours": [{"atoms": "Si6–O5", "group": "O(Si), which leaves", "length_ang": 1.611, "bond_order": 0.72, "charge": -1.02, "hydrogen_bonds_accepted": 0}, {"atoms": "Si6–O7", "group": "OH", "length_ang": 1.62, "bond_order": 0.77, "charge": -0.92, "hydrogen_bonds_accepted": 1, "angle_from_the_leaving_atom": 111}, {"atoms": "Si6–O8", "group": "OH", "length_ang": 1.618, "bond_order": 0.79, "charge": -0.93, "hydrogen_bonds_accepted": 0, "angle_from_the_leaving_atom": 113}, {"atoms": "Si6–F9", "group": "F", "length_ang": 1.608, "bond_order": 0.62, "charge": -0.59, "hydrogen_bonds_accepted": 0, "angle_from_the_leaving_atom": 108}]}, {"point": "saddle 1", "what": "Between the two ends of its descents, Si6–O12 forms and H23 moves from O12 to F11.", "unstable_mode_per_cm": "119i", "that_mode_mostly_changes": ["O12–H23", "F11–H23"], "free_energy_at_25_C_kJ_per_mol": {"ωB97M-V": 60.1, "PBE0-D3(BJ)": 55.5, "r²SCAN-D4": 46.1, "LC-ωPBE-D3(BJ)": 59.1, "ωB97M-V in C-PCM": 73.3}, "energy_without_thermal_terms_by_ωB97M-V_kJ_per_mol": -22.4, "centre": "Si6", "centre's_charge": 1.93, "centre's_neighbours": [{"atoms": "Si6–O5", "group": "O(Si), which leaves", "length_ang": 1.655, "bond_order": 0.67, "charge": -1.02, "hydrogen_bonds_accepted": 0}, {"atoms": "Si6–O7", "group": "OH", "length_ang": 1.689, "bond_order": 0.66, "charge": -0.86, "hydrogen_bonds_accepted": 1, "angle_from_the_leaving_atom": 115}, {"atoms": "Si6–O8", "group": "OH", "length_ang": 1.664, "bond_order": 0.73, "charge": -0.91, "hydrogen_bonds_accepted": 0, "angle_from_the_leaving_atom": 121}, {"atoms": "Si6–F9", "group": "F", "length_ang": 1.695, "bond_order": 0.51, "charge": -0.65, "hydrogen_bonds_accepted": 0, "angle_from_the_leaving_atom": 92}, {"atoms": "Si6–O12", "group": "OH₂", "length_ang": 1.875, "bond_order": 0.43, "charge": -0.78, "hydrogen_bonds_accepted": 1, "angle_from_the_leaving_atom": 91}], "other_changing_bonds": [{"atoms": "F11–H23", "length_ang": 1.151, "bond_order": 0.4}, {"atoms": "O12–H23", "length_ang": 1.194, "bond_order": 0.43}]}, {"point": "intermediate 1", "what": "an adduct", "molecules": "Si₂H₆O₇F⁻ + HF + H₃O⁺ + 2 H₂O", "free_energy_at_25_C_kJ_per_mol": {"ωB97M-V": 44.9, "PBE0-D3(BJ)": 43.1, "r²SCAN-D4": 34.3, "LC-ωPBE-D3(BJ)": 45.3, "ωB97M-V in C-PCM": 48.3}, "energy_without_thermal_terms_by_ωB97M-V_kJ_per_mol": -38.2, "centre": "Si6", "centre's_charge": 1.93, "centre's_neighbours": [{"atoms": "Si6–O5", "group": "O(Si), which leaves", "length_ang": 1.714, "bond_order": 0.56, "charge": -1.05, "hydrogen_bonds_accepted": 0}, {"atoms": "Si6–O7", "group": "OH", "length_ang": 1.679, "bond_order": 0.7, "charge": -0.9, "hydrogen_bonds_accepted": 1, "angle_from_the_leaving_atom": 92}, {"atoms": "Si6–O8", "group": "OH", "length_ang": 1.691, "bond_order": 0.65, "charge": -0.85, "hydrogen_bonds_accepted": 1, "angle_from_the_leaving_atom": 89}, {"atoms": "Si6–F9", "group": "F", "length_ang": 1.727, "bond_order": 0.49, "charge": -0.65, "hydrogen_bonds_accepted": 0, "angle_from_the_leaving_atom": 177}, {"atoms": "Si6–O12", "group": "OH", "length_ang": 1.715, "bond_order": 0.6, "charge": -0.8, "hydrogen_bonds_accepted": 1, "angle_from_the_leaving_atom": 90}]}, {"point": "saddle 2", "what": "Between the two ends of its descents, H25 moves from O13 to O5.", "unstable_mode_per_cm": "531i", "that_mode_mostly_changes": ["O5–H25", "O13–H25"], "free_energy_at_25_C_kJ_per_mol": {"ωB97M-V": 58.5, "PBE0-D3(BJ)": 55.9, "r²SCAN-D4": 46.1, "LC-ωPBE-D3(BJ)": 58.1, "ωB97M-V in C-PCM": 63.1}, "energy_without_thermal_terms_by_ωB97M-V_kJ_per_mol": -18.1, "centre": "Si6", "centre's_charge": 1.92, "centre's_neighbours": [{"atoms": "Si6–O5", "group": "O(Si), which leaves", "length_ang": 1.843, "bond_order": 0.42, "charge": -0.93, "hydrogen_bonds_accepted": 1}, {"atoms": "Si6–O7", "group": "OH", "length_ang": 1.666, "bond_order": 0.71, "charge": -0.92, "hydrogen_bonds_accepted": 0, "angle_from_the_leaving_atom": 88}, {"atoms": "Si6–O8", "group": "OH", "length_ang": 1.67, "bond_order": 0.69, "charge": -0.9, "hydrogen_bonds_accepted": 0, "angle_from_the_leaving_atom": 87}, {"atoms": "Si6–F9", "group": "F", "length_ang": 1.713, "bond_order": 0.51, "charge": -0.65, "hydrogen_bonds_accepted": 0, "angle_from_the_leaving_atom": 179}, {"atoms": "Si6–O12", "group": "OH", "length_ang": 1.682, "bond_order": 0.67, "charge": -0.88, "hydrogen_bonds_accepted": 1, "angle_from_the_leaving_atom": 87}], "other_changing_bonds": [{"atoms": "O5–H25", "length_ang": 1.216, "bond_order": 0.4}, {"atoms": "O13–H25", "length_ang": 1.201, "bond_order": 0.42}]}, {"point": "intermediate 2", "what": "an adduct", "molecules": "Si₂H₇O₇F + HF + 3 H₂O", "free_energy_at_25_C_kJ_per_mol": {"ωB97M-V": 52.9, "PBE0-D3(BJ)": 54.5, "r²SCAN-D4": 44.6, "LC-ωPBE-D3(BJ)": 54.6, "ωB97M-V in C-PCM": 57.0}, "energy_without_thermal_terms_by_ωB97M-V_kJ_per_mol": -27.9, "centre": "Si6", "centre's_charge": 1.94, "centre's_neighbours": [{"atoms": "Si6–O5", "group": "OH(Si), which leaves", "length_ang": 1.893, "bond_order": 0.38, "charge": -0.86, "hydrogen_bonds_accepted": 0}, {"atoms": "Si6–O7", "group": "OH", "length_ang": 1.668, "bond_order": 0.7, "charge": -0.88, "hydrogen_bonds_accepted": 1, "angle_from_the_leaving_atom": 86}, {"atoms": "Si6–O8", "group": "OH", "length_ang": 1.66, "bond_order": 0.71, "charge": -0.9, "hydrogen_bonds_accepted": 0, "angle_from_the_leaving_atom": 86}, {"atoms": "Si6–F9", "group": "F", "length_ang": 1.69, "bond_order": 0.53, "charge": -0.63, "hydrogen_bonds_accepted": 0, "angle_from_the_leaving_atom": 179}, {"atoms": "Si6–O12", "group": "OH", "length_ang": 1.672, "bond_order": 0.68, "charge": -0.87, "hydrogen_bonds_accepted": 1, "angle_from_the_leaving_atom": 86}]}, {"point": "saddle 3", "what": "Between the two ends of its descents, Si6–O5 breaks.", "unstable_mode_per_cm": "126i", "that_mode_mostly_changes": ["O5–Si6"], "free_energy_at_25_C_kJ_per_mol": {"ωB97M-V": 58.4, "PBE0-D3(BJ)": 58.5, "r²SCAN-D4": 48.6, "LC-ωPBE-D3(BJ)": 62.0, "ωB97M-V in C-PCM": 62.8}, "energy_without_thermal_terms_by_ωB97M-V_kJ_per_mol": -19.7, "centre": "Si6", "centre's_charge": 1.97, "centre's_neighbours": [{"atoms": "Si6–O5", "group": "OH(Si), which leaves", "length_ang": 2.286, "bond_order": 0.19, "charge": -0.89, "hydrogen_bonds_accepted": 0}, {"atoms": "Si6–O7", "group": "OH", "length_ang": 1.634, "bond_order": 0.77, "charge": -0.91, "hydrogen_bonds_accepted": 0, "angle_from_the_leaving_atom": 83}, {"atoms": "Si6–O8", "group": "OH", "length_ang": 1.643, "bond_order": 0.73, "charge": -0.89, "hydrogen_bonds_accepted": 1, "angle_from_the_leaving_atom": 80}, {"atoms": "Si6–F9", "group": "F", "length_ang": 1.641, "bond_order": 0.58, "charge": -0.61, "hydrogen_bonds_accepted": 0, "angle_from_the_leaving_atom": 180}, {"atoms": "Si6–O12", "group": "OH", "length_ang": 1.657, "bond_order": 0.7, "charge": -0.87, "hydrogen_bonds_accepted": 1, "angle_from_the_leaving_atom": 81}]}, {"point": "the products' complex", "molecules": "SiH₄O₄ + SiH₃O₃F + HF + 3 H₂O", "free_energy_at_25_C_kJ_per_mol": {"ωB97M-V": 28.8, "PBE0-D3(BJ)": 18.3, "r²SCAN-D4": 14.6, "LC-ωPBE-D3(BJ)": 29.0, "ωB97M-V in C-PCM": 30.0}, "energy_without_thermal_terms_by_ωB97M-V_kJ_per_mol": -44.2, "centre": "Si6", "centre's_charge": 2.01, "centre's_neighbours": [{"atoms": "Si6–O5", "group": "OH(Si), which leaves", "length_ang": 3.587, "bond_order": 0, "charge": -0.91, "hydrogen_bonds_accepted": 1}, {"atoms": "Si6–O7", "group": "OH", "length_ang": 1.622, "bond_order": 0.77, "charge": -0.92, "hydrogen_bonds_accepted": 1}, {"atoms": "Si6–O8", "group": "OH", "length_ang": 1.61, "bond_order": 0.8, "charge": -0.93, "hydrogen_bonds_accepted": 0}, {"atoms": "Si6–F9", "group": "F", "length_ang": 1.607, "bond_order": 0.63, "charge": -0.58, "hydrogen_bonds_accepted": 0}, {"atoms": "Si6–O13", "group": "OH", "length_ang": 1.637, "bond_order": 0.73, "charge": -0.89, "hydrogen_bonds_accepted": 1}]}], "barrier": {"at_25_C_kJ_per_mol": {"ωB97M-V": 60.1, "PBE0-D3(BJ)": 58.5, "r²SCAN-D4": 49.0, "LC-ωPBE-D3(BJ)": 62.0, "ωB97M-V in C-PCM": 73.3}, "range_over_the_methods_kJ_per_mol": 24.3, "that_range_as_percent_of_ωB97M-V's_barrier": 40, "by_ωB97M-V_it_runs": "from the separate reactants to saddle 1", "its_parts_by_ωB97M-V_kJ_per_mol": {"energy_in_a_vacuum": -10.8, "the_continuum": -11.6, "zero_point_energy": 15.1, "thermal_enthalpy": -9.1, "minus_T_times_entropy": 76.6}, "the_same_rise_by_the_structures'_B3LYP-D4_kJ_per_mol": 56.0}, "rates": [{"celsius": 25, "barrier_by_ωB97M-V_kJ_per_mol": 60.1, "log10_of_the_rate_per_second_with_1_mol_per_L_of_etchant": {"ωB97M-V": 2.3, "PBE0-D3(BJ)": 2.5, "r²SCAN-D4": 4.2, "LC-ωPBE-D3(BJ)": 1.9, "ωB97M-V in C-PCM": -0.1}, "log10_of_the_dilute_rate_constant_from_the_separate_reactants_by_ωB97M-V_L_per_mol_s": 2.3}, {"celsius": 80, "barrier_by_ωB97M-V_kJ_per_mol": 74.1, "log10_of_the_rate_per_second_with_1_mol_per_L_of_etchant": {"ωB97M-V": 1.9, "PBE0-D3(BJ)": 2.3, "r²SCAN-D4": 3.7, "LC-ωPBE-D3(BJ)": 1.8, "ωB97M-V in C-PCM": 0.0}}], "another_path": {"mechanism": "associative: the centre takes a new group, and the bond breaks afterwards", "points": ["the reactants' complex", "saddle 1", "intermediate 1", {"point": "saddle 4", "what": "Between the two ends of its descents, Si6–O5 breaks, H24 moves from O12 to F11 and H25 moves from F11 to O5.", "unstable_mode_per_cm": "58i", "that_mode_mostly_changes": ["O5–Si6"], "free_energy_at_25_C_kJ_per_mol": {"ωB97M-V": 62.1, "PBE0-D3(BJ)": 63.8, "r²SCAN-D4": 54.9, "LC-ωPBE-D3(BJ)": 67.6, "ωB97M-V in C-PCM": 64.4}, "energy_without_thermal_terms_by_ωB97M-V_kJ_per_mol": -10.2, "centre": "Si6", "centre's_charge": 1.98, "centre's_neighbours": [{"atoms": "Si6–O5", "group": "OH(Si), which leaves", "length_ang": 2.413, "bond_order": 0.15, "charge": -0.89, "hydrogen_bonds_accepted": 0}, {"atoms": "Si6–O7", "group": "OH", "length_ang": 1.634, "bond_order": 0.76, "charge": -0.91, "hydrogen_bonds_accepted": 0, "angle_from_the_leaving_atom": 78}, {"atoms": "Si6–O8", "group": "OH", "length_ang": 1.647, "bond_order": 0.72, "charge": -0.88, "hydrogen_bonds_accepted": 1, "angle_from_the_leaving_atom": 79}, {"atoms": "Si6–F9", "group": "F", "length_ang": 1.639, "bond_order": 0.59, "charge": -0.61, "hydrogen_bonds_accepted": 0, "angle_from_the_leaving_atom": 180}, {"atoms": "Si6–O14", "group": "OH", "length_ang": 1.637, "bond_order": 0.74, "charge": -0.89, "hydrogen_bonds_accepted": 1, "angle_from_the_leaving_atom": 78}], "other_changing_bonds": [{"atoms": "F11–H24", "length_ang": 1.163, "bond_order": 0.39}, {"atoms": "F11–H25", "length_ang": 1.575, "bond_order": 0.13}, {"atoms": "O12–H24", "length_ang": 1.187, "bond_order": 0.44}]}, "the products' complex"], "barrier_at_25_C_kJ_per_mol": {"ωB97M-V": 62.1, "PBE0-D3(BJ)": 63.8, "r²SCAN-D4": 55.3, "LC-ωPBE-D3(BJ)": 67.6, "ωB97M-V in C-PCM": 73.3}}, "net_reaction": {"about": "That bond's reaction with the neutral reagent, between separate molecules in the continuum with no explicit water, each at 1 mol/L but for water, which is pure. Against eight measured equilibria, ωB97M-V's net reactions are 28 kJ/mol (109%) too favourable for the four in which HF replaces a borate's OH, and 6 (47%) off on average for the rest.", "smiles": "O + O[Si](O)(O)O[Si](O)(O)F >> O[Si](O)(O)F + O[Si](O)(O)O", "free_energy_at_25_C_kJ_per_mol": {"ωB97M-V": 1.9, "PBE0-D3(BJ)": 2.2, "r²SCAN-D4": 1.5, "LC-ωPBE-D3(BJ)": 3.6, "CCSD(T)": 3.9, "ωB97M-V in C-PCM": 2.9}, "energy_without_thermal_terms_by_ωB97M-V_kJ_per_mol": 19.5}, "other_saddles_or_held_points": {"about": "These are the structures' own B3LYP-D4 energies, with no thermal terms, above the reactants' complex. None is on the paths above.", "list": [{"between": ["the reactants' complex", "an adduct"], "is_a_saddle": true, "energy_kJ_per_mol": 38.8, "changing_bonds_ang": ["Si–F 2.29"]}, {"between": ["the reactants' complex", "an adduct"], "is_a_saddle": true, "energy_kJ_per_mol": 44.8, "changing_bonds_ang": ["Si–O 2.25"]}, {"between": ["an adduct", "a side reaction's product"], "is_a_saddle": true, "energy_kJ_per_mol": 54.3, "changing_bonds_ang": ["Si–O 2.27"]}, {"between": ["intermediate 2", "an adduct"], "is_a_saddle": true, "energy_kJ_per_mol": 90.3, "changing_bonds_ang": ["O–H 1.86", "O–H 1.43", "O–H 1.07"]}, {"between": ["the products' complex", "an adduct"], "is_a_saddle": true, "energy_kJ_per_mol": 95.5, "changing_bonds_ang": ["O–Si 1.91", "O–H 1.23", "F–H 1.01", "O–H 1.44", "O–H 1.20"]}, {"between": ["intermediate 1", "an adduct"], "is_a_saddle": true, "energy_kJ_per_mol": 112.7, "changing_bonds_ang": ["O–H 4.15", "F–H 0.94"]}]}, "starts_in_the_search": 29359, "series": ["Si–OSi(OH)₃, with OH or F on the centre, in which what changes is the number of F groups on the centre", "M(OH)₂F–OM(OH)₃, in which what changes is the element M", "Si(OH)₂F–OSi(OH)₃ with each etchant"], "structures_ang": {"the separate cluster": ["O -1.373 -2.008 1.056", "Si -1.193 -0.834 -0.059", "O -0.459 -1.336 -1.431", "O -2.723 -0.322 -0.278", "O -0.245 0.373 0.488", "Si 1.176 1.127 0.499", "O 1.483 1.993 -0.837", "O 2.341 0.025 0.709", "F 1.125 2.130 1.755", "H -0.593 -2.498 1.358", "H -0.848 -2.066 -1.935", "H -2.898 0.391 -0.910", "H 0.929 2.752 -1.075", "H 3.277 0.275 0.660"], "the reactants' complex": ["O 1.135 -2.667 2.679", "Si 0.999 -1.708 1.367", "O 2.397 -0.844 1.267", "O 0.708 -2.626 0.067", "O -0.159 -0.588 1.556", "Si -0.942 0.819 1.612", "O -2.086 0.890 0.467", "O 0.043 2.101 1.568", "F -1.671 0.911 3.042", "O 0.626 0.901 -2.158", "F -0.133 -1.385 -2.010", "O -2.565 -1.184 -1.021", "O 2.117 1.517 -0.083", "O -1.435 2.404 -1.750", "H 0.493 -3.380 2.813", "H 3.233 -1.322 1.154", "H 0.401 -2.172 -0.771", "H -2.317 0.054 -0.057", "H 0.829 2.051 0.967", "H 1.245 1.115 -1.391", "H -0.194 1.501 -2.048", "H 0.307 -0.113 -2.081", "H -1.674 -1.326 -1.433", "H -2.756 -1.997 -0.528", "H 2.901 2.071 -0.225", "H 2.422 0.700 0.379", "H -2.122 2.317 -2.431", "H -1.801 1.960 -0.949"], "saddle 1": ["O 2.220 -1.715 0.291", "Si 0.714 -1.622 0.925", "O -0.350 -2.202 -0.179", "O 0.591 -2.605 2.228", "O 0.351 -0.095 1.316", "Si 0.618 1.512 1.018", "O -0.214 2.151 -0.305", "O 1.732 2.368 1.910", "F -0.666 1.976 2.021", "O -2.880 -1.217 0.349", "F 1.645 0.886 -2.407", "O 2.055 1.085 -0.108", "O -2.112 0.661 -1.333", "O -0.451 -0.729 -2.574", "H 2.557 -0.841 0.012", "H -1.298 -1.999 0.000", "H 1.144 -2.418 3.002", "H 0.289 2.217 -1.133", "H 1.355 2.816 2.682", "H -3.688 -1.698 0.106", "H -2.998 -0.963 1.279", "H 0.363 -0.161 -2.575", "H 1.889 0.978 -1.285", "H 2.852 1.612 0.057", "H -1.498 1.302 -0.850", "H -2.481 0.019 -0.650", "H -1.444 0.078 -1.927", "H -0.293 -1.397 -1.870"], "intermediate 1": ["O -1.357 1.913 1.384", "Si -1.243 1.466 -0.189", "O -2.643 0.676 -0.569", "O -1.068 2.809 -1.122", "O -0.042 0.441 -0.451", "Si 1.481 0.363 -1.235", "O 0.973 1.404 -2.451", "O 1.316 -1.316 -1.348", "F 3.047 0.251 -1.955", "O 0.134 -1.302 2.610", "F 1.202 1.236 2.296", "O 2.230 1.015 0.163", "O -2.580 -2.060 -0.391", "O -0.175 -2.517 0.359", "H -0.524 1.851 1.890", "H -3.497 1.111 -0.422", "H -0.416 2.654 -1.837", "H 1.654 1.630 -3.102", "H 2.082 -1.787 -1.709", "H 0.542 -0.413 2.534", "H -0.028 -2.036 1.250", "H 0.692 -1.791 3.234", "H 1.674 1.149 1.361", "H 3.195 1.103 0.142", "H -2.687 -1.079 -0.443", "H -3.236 -2.360 0.258", "H 0.426 -2.063 -0.335", "H -1.151 -2.346 0.075"], "saddle 2": ["O -1.551 0.433 1.610", "Si -0.451 -0.789 1.496", "O -1.044 -2.217 2.011", "O 0.854 -0.521 2.425", "O -0.005 -0.801 -0.090", "Si -0.944 -1.285 -1.599", "O 0.310 -2.320 -1.962", "O -2.177 -1.764 -0.580", "F -1.828 -1.716 -3.002", "O 2.426 1.522 1.434", "F 0.923 3.413 0.301", "O -0.832 0.318 -2.092", "O 2.262 -0.133 -0.595", "O -1.091 2.317 -0.319", "H -1.936 0.643 2.475", "H -1.736 -2.574 1.428", "H 1.427 0.253 2.213", "H 0.198 -2.783 -2.805", "H -2.964 -2.110 -1.024", "H 1.928 2.306 1.099", "H 3.241 1.856 1.839", "H 0.029 2.916 0.006", "H 2.867 -0.891 -0.523", "H -1.243 0.495 -2.951", "H 1.142 -0.492 -0.351", "H 2.507 0.510 0.138", "H -0.950 1.643 -1.039", "H -1.363 1.770 0.456"], "intermediate 2": ["O 0.525 1.670 2.178", "Si -0.088 0.212 1.809", "O -1.696 0.230 2.080", "O 0.666 -0.939 2.657", "O 0.198 -0.042 0.169", "Si -0.506 -1.311 -1.047", "O 1.068 -1.831 -1.234", "O -1.403 -1.860 0.237", "F -1.139 -2.427 -2.146", "O 2.469 -2.195 1.138", "F -0.041 3.441 0.158", "O -1.026 0.012 -1.928", "O 1.815 1.635 -0.842", "O -1.833 2.355 -0.948", "H 0.297 2.425 1.595", "H -2.153 -0.528 1.672", "H 1.377 -1.452 2.176", "H 1.183 -2.541 -1.883", "H -1.983 -2.612 0.049", "H 2.559 -3.144 1.311", "H 2.036 -2.132 0.255", "H -0.864 2.957 -0.336", "H 1.340 2.471 -0.656", "H -1.470 -0.204 -2.762", "H 0.878 0.604 -0.274", "H 1.865 1.574 -1.809", "H -1.529 1.469 -1.300", "H -2.546 2.163 -0.317"], "saddle 3": ["O -1.420 0.324 1.478", "Si -0.272 -0.869 1.489", "O -0.884 -2.324 1.894", "O 0.901 -0.549 2.557", "O 0.269 -0.898 -0.063", "Si -0.880 -1.589 -1.915", "O 0.447 -2.516 -2.133", "O -1.947 -2.007 -0.738", "F -1.700 -2.076 -3.250", "O 1.766 1.968 2.510", "F 1.245 2.783 0.001", "O -0.757 0.027 -2.261", "O 2.380 0.473 -0.663", "O -0.933 2.028 -0.512", "H -1.871 0.565 2.302", "H -1.457 -2.694 1.199", "H 1.242 0.391 2.588", "H 1.112 -2.496 -1.429", "H -2.780 -2.406 -1.037", "H 1.293 2.541 3.132", "H 1.563 2.332 1.614", "H 0.109 2.411 -0.277", "H 2.067 1.396 -0.495", "H -1.092 0.286 -3.135", "H 1.106 -0.375 -0.307", "H 2.570 0.431 -1.612", "H -0.852 1.332 -1.228", "H -1.227 1.512 0.290"], "the products' complex": ["O -1.408 3.403 -1.552", "Si -0.820 1.932 -1.156", "O -2.128 1.029 -0.715", "O -0.009 1.354 -2.442", "O 0.174 1.916 0.135", "Si 2.433 -0.794 -0.513", "O 1.360 -0.920 -1.724", "O 2.542 0.710 0.051", "F 3.888 -1.160 -1.091", "O -0.164 -1.352 2.261", "F -0.585 -2.557 -1.513", "O -1.832 -1.517 0.186", "O 2.113 -1.823 0.719", "O -0.597 1.346 2.558", "H -0.844 4.027 -2.033", "H -2.931 1.069 -1.259", "H 0.520 0.534 -2.302", "H 0.624 -1.602 -1.678", "H 1.698 1.236 0.108", "H 0.702 -1.551 1.839", "H -1.256 -1.480 1.003", "H -0.181 1.753 1.067", "H -1.203 -2.063 -0.685", "H -1.974 -0.576 -0.098", "H 2.147 -2.782 0.572", "H -0.257 -1.974 2.999", "H -0.468 0.367 2.551", "H -1.545 1.477 2.712"], "saddle 4": ["O -2.989 -0.163 -0.748", "Si -1.440 0.351 -0.827", "O -1.218 1.704 0.047", "O -1.136 0.771 -2.388", "O -0.452 -0.860 -0.329", "Si -0.634 -2.004 1.787", "O -0.515 -3.259 0.747", "O 0.737 -1.124 2.027", "F -0.763 -2.771 3.230", "O 0.977 2.556 -2.676", "F 1.917 -0.984 -1.325", "O 2.459 1.263 -0.905", "O 1.117 1.510 1.395", "O -2.024 -1.142 1.736", "H -3.184 -0.621 0.090", "H -0.393 1.757 0.591", "H -1.270 0.118 -3.092", "H -0.501 -4.141 1.152", "H 1.259 -1.368 2.809", "H 1.354 2.543 -3.569", "H 0.199 1.956 -2.710", "H 1.021 0.581 1.717", "H 1.945 1.802 -1.581", "H 2.217 0.123 -1.131", "H 0.463 -0.955 -0.723", "H 1.383 2.045 2.157", "H 2.036 1.450 -0.021", "H -2.565 -1.138 2.541"]}, "run_times": ["search by a learned potential (OrbMol-v2) plus a model of solvation, 3 runs (28 atoms): 551 to 999 s each on 32 vCPUs (AMD EPYC).", "convergence of saddles, with the descents to their ends, by B3LYP-D4 in C-PCM water, in PySCF, 22 runs (28 atoms): 131 to 3,164 s each on 16 vCPUs (AMD EPYC, Intel Xeon).", "relaxation of the lowest candidates by B3LYP-D4 in C-PCM water, in PySCF, 10 runs (28 atoms): 96 to 593 s each on 16 vCPUs (AMD EPYC, Intel Xeon).", "vibrations by B3LYP-D4 in C-PCM water, in PySCF, 10 runs (28 atoms): 476 to 786 s each on 32 vCPUs (AMD EPYC, Intel Xeon).", "def2-TZVPD single points in PySCF, in four functionals in SMD water, and in ωB97M-V also in C-PCM and a vacuum, 15 runs (28 atoms): 566 to 1,099 s each on 8 vCPUs (AMD EPYC, Intel Xeon).", "search by a learned potential (OrbMol-v2) plus a model of solvation, 2 runs (14 atoms): 110 to 386 s each on 16 vCPUs (AMD EPYC, Intel Xeon).", "relaxation of the lowest candidates by B3LYP-D4 in C-PCM water, in PySCF (14 atoms): 283 s on 8 vCPUs (AMD EPYC).", "vibrations by B3LYP-D4 in C-PCM water, in PySCF (14 atoms): 184 s on 16 vCPUs (AMD EPYC).", "relaxation of the lowest candidates by B3LYP-D4 in C-PCM water, in PySCF, 4 runs (3 to 14 atoms): 17 to 144 s each on 4 vCPUs (AMD EPYC).", "vibrations by B3LYP-D4 in C-PCM water, in PySCF, 4 runs (3 to 14 atoms): 7 to 233 s each on 4 vCPUs (AMD EPYC).", "search by a learned potential (OrbMol-v2) plus a model of solvation, 3 runs (3 to 9 atoms): 10 to 208 s each on 4 vCPUs (AMD EPYC).", "def2-TZVPD single points in PySCF, in four functionals in SMD water, and in ωB97M-V also in C-PCM and a vacuum, 5 runs (3 to 14 atoms): 18 to 251 s each on 4 vCPUs (AMD EPYC, Intel Xeon)."]}